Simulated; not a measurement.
{"title": "On β-ZrF₄(100) with one added ZrF₄ unit, one Zr atom takes 2 py", "sort": "ligand addition", "process": "A model of a step in thermal atomic layer etching. Materials and reagents are varied systematically, so this pair needn't be a known or workable etch.", "surface": "β-ZrF₄(100) with one added ZrF₄ unit. The reacting atom is the added Zr. As prepared it has 6 F as neighbours, of which 2 F are terminal. But the starting surface here is a rebuilt form that a search found, 0.06 eV below the prepared one in r²SCAN+rVV10, in which the Zr atom has 6 F as neighbours.", "notation": "Each energy is that of its equation's right side less the left, so it's negative where energy is released. What isn't in square brackets is a gas. py is pyridine.", "series": [{"series": "On fluorides and fluorinated surfaces, a metal atom takes 2 py", "what_changes": "the surface", "here": "β-ZrF₄(100) with one added ZrF₄ unit"}, {"series": "On surfaces of ZrF₄, a metal atom takes 2 py", "what_changes": "the face or the site", "here": "β-ZrF₄(100) with one added ZrF₄ unit"}, {"series": "On β-ZrF₄(100) with one added ZrF₄ unit, one Zr atom takes 2 of a neutral base", "what_changes": "the ligand", "here": "py"}, {"series": "On β-ZrF₄(100) with one added ZrF₄ unit, one Zr atom takes one py after another", "what_changes": "their number", "here": 2}], "method": {"slab": "The slab was cut from the crystal, at r²SCAN+rVV10's lattice, as a stoichiometric and nonpolar one whose ending the learned potential PET-MAD chose. Both its sides were relaxed in r²SCAN+rVV10 before its lowest atoms were held. One formula unit was then put on top, in the lowest place that the potential found, as a model of a rough surface. A search with that potential then led to a lower form of its top, which DFT confirmed and relaxed. For this record DFT relaxed all but the 54 held atoms of the slab's 165 (Zr₃₃F₁₃₂), in a periodic cell of 12.59 by 12.59 Å at 75° (1.54 nm²) that is 35 Å high.", "dft": "Plane-wave PAW DFT in our DFT code, with a cutoff of 570 eV (around which the plane waves fade out), the Γ point alone, Gaussian smearing of 0.02 eV and a dipole correction. Each gas is one molecule in a box, at the same cutoff. Structures were converged on r²SCAN+rVV10's own forces, to 0.03 eV/Å unless a doubt says otherwise, by our optimiser, in which a learned potential only chooses the next point. Each energy is then a single point with a search for lower electronic states, magnetic ones included. The values in HSE06-D3(BJ), rev-vdW-DF2, RPBE and ωB97M-V are such single points on r²SCAN+rVV10's structures, and not those methods' own minima or saddles. RPBE has no dispersion term, so can put a state that dispersion binds, as it does a large adsorbed molecule, far too high.", "search": "Each changed surface was searched with the potential PET-MAD-S 1.6, learned from r²SCAN without spin, with D3(BJ) added, in 288 to 480 relaxations from random starts, short hot dynamics, ligands placed anew and hops of anions. Only forms in which every ligand is whole and bonded to the reacting atom, and no other metal atom has moved by over 1.6 Å, were counted. Those counts include a deeper search, from new starts and with more moves of anions, for the surface with 2 py on its Zr atom and the surface without its Zr atom and 4 F. For the surface with 2 py on its Zr atom, DFT also relaxed a form that was found from another start, or on the matching slab of Hf. The vacancy was also searched without the limit on moves, which gained 0.1 eV at most. More starts were then made from these states' forms and their relatives' (with other ligands, or more or fewer, on this slab or a like one), and most were first relaxed and ranked with a second learned potential. Such a start led DFT to the given form of [the starting surface]. This record's counts and times leave out that ranking, and the starts that weren't kept. Molecules' shapes and spins were searched with the learned potential OrbMol-v2. DFT relaxed the lowest one or few of each, and its own lowest is given. A lower form may exist.", "crystal": "The bulk crystal is ZrF₄ in the space group C2/c, relaxed in r²SCAN+rVV10, with a 3×3×4 mesh of k-points."}, "known_errors": ["This sort of step hasn't been checked against measurements on surfaces.", "A search with twice the effort and another seed led DFT to a form of one of the changed surfaces over 0.1 eV lower in 11 of 46 repeated cases (by up to 1.33 eV). Those repeats were made without any deeper search. On halides, slabs with 1.5 to 2.1 times the atoms changed 12 cases' energies by 0.076 eV on average (2.1% of their mean size), and by at most 0.22. VASP, on the same structures and where it found the same total moments, changed 26 cases' energies by 0.035 eV on average (1.3% of their mean size), and by at most 0.18. A finer k-mesh changed 24 cases' energies by 0.007 eV on average (0.2% of their mean size), and by at most 0.08.", "With two or more ligands on the atom, one search alone can miss a far lower form. ", "Molecules and crystals passed our check of the changes between like cases, against measured or tabulated enthalpies, which include the vibrations that these energies lack. r²SCAN+rVV10's mean errors, with their shares of the enthalpies' mean size, were 0.17 eV (5%) for 19 sublimations of halides, 0.10 eV (9%) for 13 gaseous dimers and adducts, 0.31 eV (33%) for 9 gas reactions that each exchange two to four F for Cl (half of it from InF₃ alone) and 0.33 eV (35%) for 4 reactions that form gaseous acetylacetonates. In the first two groups its values mostly lie above the enthalpies. On r²SCAN+rVV10's structures the four shares were 4, 8, 50 and 52% in HSE06-D3(BJ); 11, 10, 39 and 46% in rev-vdW-DF2; 43, 42, 41 and 53% in RPBE; 4, 5, 35 and 24% in ωB97M-V.", "Energies are electronic ones, extrapolated to no smearing, with no zero-point, thermal or entropy terms and no spin–orbit coupling. They hold for this slab and coverage, and the slab's size wasn't varied for this case.", "These are differences between minima. No barrier was calculated, nor any decomposition of the ligands, and each gas is the one written molecule, though some would condense or form larger ones."], "values": [{"quantity": "energy to take up the last ligand", "definition": "[the surface with 1 py on its Zr atom] + pyridine → [the surface with 2 py on its Zr atom]", "eV": {"r²SCAN+rVV10": -1.57, "HSE06-D3(BJ)": -1.35, "rev-vdW-DF2": -1.17, "RPBE": 0.14, "ωB97M-V": -1.55}, "agreement": "The 4 methods with dispersion agree on the sign, and span 0.40 eV, or 25% of r²SCAN+rVV10's value. RPBE, without dispersion, has the opposite sign to r²SCAN+rVV10."}, {"quantity": "energy for the atom to leave with its ligands", "definition": "[the surface with 2 py on its Zr atom] → [the surface without its Zr atom and 4 F] + ZrF₄(py)₂", "eV": {"r²SCAN+rVV10": 3.14, "HSE06-D3(BJ)": 2.75, "rev-vdW-DF2": 2.25, "RPBE": -0.38, "ωB97M-V": 3.14}, "agreement": "The 4 methods with dispersion agree on the sign, and span 0.89 eV, or 28% of r²SCAN+rVV10's value. RPBE, without dispersion, has the opposite sign to r²SCAN+rVV10."}, {"quantity": "energy for the atom to leave as its plain halide", "definition": "[the starting surface] → [the surface without its Zr atom and 4 F] + ZrF₄", "eV": {"r²SCAN+rVV10": 2.1, "HSE06-D3(BJ)": 1.54, "rev-vdW-DF2": 1.21, "RPBE": -0.87, "ωB97M-V": 2.12}, "agreement": "The 4 methods with dispersion agree on the sign, and span 0.91 eV, or 43% of r²SCAN+rVV10's value. RPBE, without dispersion, has the opposite sign to r²SCAN+rVV10."}, {"quantity": "energy of the whole removal from this site", "definition": "[the starting surface] + 2 pyridine → [the surface without its Zr atom and 4 F] + ZrF₄(py)₂", "eV": {"r²SCAN+rVV10": -0.05, "HSE06-D3(BJ)": -0.48, "rev-vdW-DF2": -0.7, "RPBE": -1.95, "ωB97M-V": -0.05}, "agreement": "The 4 methods with dispersion agree on the sign, and span 0.65 eV. RPBE, without dispersion, has the same sign as r²SCAN+rVV10."}, {"quantity": "energy of the whole removal from the bulk crystal", "definition": "[one Zr atom's share of the bulk crystal] + 2 pyridine → ZrF₄(py)₂", "eV": {"r²SCAN+rVV10": 0.44, "HSE06-D3(BJ)": 0.27, "rev-vdW-DF2": -0.02, "RPBE": -0.7, "ωB97M-V": 0.46}, "agreement": "The 4 methods with dispersion lie on both sides of zero, and span 0.48 eV, or 109% of r²SCAN+rVV10's value. RPBE, without dispersion, has the opposite sign to r²SCAN+rVV10."}], "notes": ["HSE06-D3(BJ), rev-vdW-DF2 and above all RPBE put the prepared surface below the rebuilt one, which shifts their values wherever only one side is rebuilt.", "With 1 py, 1 of the surface's own F has gone to a new site, and that state's energy includes this, on which the methods can differ much.", "With 2 py, 1 of the surface's own F has gone to a new site, and that state's energy includes this, on which the methods can differ much."], "states": {"about": "All of these are r²SCAN+rVV10's, unless a key names another method. An atom's number is its place in the cell, and a bonded neighbour is any atom within about 1.3 times the sum of the covalent radii. A slab's gap and edges are those of the whole thin slab at its k-points, surface states and underside included, so they aren't the material's own. Where a molecule has no bound empty level, its LUMO is a state of its box. The dipole is the whole cell's, and is positive where its positive end is on top. Numbers differ from state to state. Positions are those of the reacting atom, its ligands and their bonded neighbours, or of the atoms around a vacancy, with the vacuum along +z.", "each": [{"state": "the starting surface", "formula": "Zr₃₃F₁₃₂", "other_starts_relaxed_by_dft_lie_higher_by_eV": [0.06], "bonded_neighbours_Å": {"Zr161": "F164 1.88, F146 2.00, F165 2.04, F162 2.07, F141 2.07, F163 2.08"}, "bonds_that_tie_it_to_the_surface_Å": {"Zr161": [2.0, 2.04, 2.07, 2.07, 2.08]}, "bader_charges_e": {"Zr161": 2.88}, "gap_eV": {"r²SCAN+rVV10": 5.35, "HSE06-D3(BJ)": 6.89}, "band_edges_from_the_vacuum_eV": {"r²SCAN+rVV10": {"highest_filled": -10.2, "lowest_empty": -4.84}, "HSE06-D3(BJ)": {"highest_filled": -11.37, "lowest_empty": -4.48}}, "dipole_e_Å": 0.36, "positions_Å": "F141 9.02 8.54 17.37; F146 10.94 7.50 18.76; Zr161 9.47 8.69 19.39; F162 7.69 9.72 19.18; F163 10.50 10.39 18.79; F164 9.75 8.88 21.24; F165 8.31 7.00 19.41"}, {"state": "the surface with 1 py on its Zr atom", "formula": "Zr₃₃C₅H₅NF₁₃₂", "other_starts_relaxed_by_dft_lie_higher_by_eV": [0.0, 0.06, 0.07], "bonded_neighbours_Å": {"Zr161": "F164 1.89, F149 1.90, F162 2.07, F165 2.08, F141 2.22, N166 2.30"}, "bonds_that_tie_it_to_the_surface_Å": {"Zr161": [2.07, 2.08, 2.22]}, "ligands'_bonds_to_metal_atoms_Å": ["py: N166–Zr161 2.30"], "rise_from_its_starting_place_Å": 0.79, "bader_charges_e": {"Zr161": 2.82, "N166": -1.38, "sum over the ligands": 0.17}, "gap_eV": {"r²SCAN+rVV10": 3.44, "HSE06-D3(BJ)": 4.22}, "dipole_e_Å": 0.8}, {"state": "the surface with 2 py on its Zr atom", "formula": "Zr₃₃C₁₀H₁₀N₂F₁₃₂", "other_starts_relaxed_by_dft_lie_higher_by_eV": [0.15, 0.26, 0.28, 0.37], "bonded_neighbours_Å": {"Zr161": "F162 1.93, F164 2.04, F146 2.06, F165 2.08, F141 2.15, N166 2.31, N177 2.37"}, "bonds_that_tie_it_to_the_surface_Å": {"Zr161": [2.04, 2.06, 2.08, 2.15]}, "ligands'_bonds_to_metal_atoms_Å": ["py: N166–Zr161 2.31", "py: N177–Zr161 2.37"], "rise_from_its_starting_place_Å": 0.47, "bader_charges_e": {"Zr161": 2.82, "N166": -1.37, "N177": -1.36, "sum over the ligands": 0.31}, "gap_eV": {"r²SCAN+rVV10": 3.79, "HSE06-D3(BJ)": 4.58}, "band_edges_from_the_vacuum_eV": {"r²SCAN+rVV10": {"highest_filled": -6.92, "lowest_empty": -3.13}, "HSE06-D3(BJ)": {"highest_filled": -7.34, "lowest_empty": -2.76}}, "dipole_e_Å": 1.82, "positions_Å": "F141 7.66 9.55 19.21; F146 10.68 7.52 18.57; Zr161 9.47 8.59 19.86; F162 8.94 7.83 21.54; F164 10.11 10.05 18.59; F165 8.27 7.03 19.19; N166 11.52 8.46 20.92; C167 11.82 7.22 21.35; C168 13.06 6.89 21.87; C169 14.03 7.88 21.94; C170 13.72 9.16 21.50; C171 12.46 9.41 20.98; H172 11.04 6.47 21.27; H173 13.26 5.87 22.17; H174 15.02 7.66 22.32; H175 14.45 9.95 21.52; H176 12.20 10.38 20.58; N177 9.44 10.51 21.24; C178 9.26 11.73 20.72; C179 9.29 12.88 21.49; C180 9.51 12.76 22.86; C181 9.68 11.49 23.40; C182 9.64 10.39 22.57; H183 9.10 11.78 19.66; H184 9.14 13.84 21.01; H185 9.55 13.64 23.48; H186 9.85 11.35 24.46; H187 9.75 9.39 22.95"}, {"state": "pyridine", "formula": "C₅H₅N", "bader_charges_e": {"N1": -1.24}}, {"state": "the surface without its Zr atom and 4 F", "formula": "Zr₃₂F₁₂₈", "other_starts_relaxed_by_dft_lie_higher_by_eV": [0.28], "bonded_neighbours_Å": {"F141": "Zr21 1.88", "F160": "Zr23 1.87", "Zr21": "F141 1.88, F142 1.91, F114 2.12, F111 2.14, F127 2.17, F110 2.21, F128 2.25", "Zr30": "F147 1.87, F128 2.02, F117 2.04, F134 2.04, F139 2.05, F109 2.12", "Zr26": "F148 1.87, F118 2.07, F122 2.08, F120 2.08, F125 2.10, F126 2.15, F121 2.20", "Zr22": "8 F at 2.07 to 2.14"}, "gap_eV": {"r²SCAN+rVV10": 5.56, "HSE06-D3(BJ)": 7.06}, "dipole_e_Å": 0.02, "positions_Å": "Zr21 5.99 9.62 17.95; Zr22 8.85 8.41 15.14; Zr26 12.36 7.21 17.04; Zr30 7.30 5.73 17.91; F141 6.92 10.15 19.50; F160 11.33 11.30 18.92"}, {"state": "ZrF₄(py)₂", "formula": "ZrC₁₀H₁₀N₂F₄", "bonded_neighbours_Å": {"Zr1": "F3 1.92, F2 1.92, F5 1.97, F4 1.97, N6 2.46, N17 2.46"}, "bader_charges_e": {"Zr1": 2.77, "F2": -0.72, "F3": -0.72, "F4": -0.75, "F5": -0.75, "N6": -1.33, "N17": -1.33}, "homo_lumo_gap_eV": {"r²SCAN+rVV10": 4.79, "HSE06-D3(BJ)": 5.56}, "positions_Å": "Zr1 11.27 7.60 9.76; F2 12.52 7.06 8.40; F3 11.21 6.12 10.98; F4 9.59 7.27 8.79; F5 12.44 8.81 10.78; N6 9.65 8.72 11.23; C7 8.33 8.47 11.10; C8 7.39 9.01 11.95; C9 7.81 9.84 12.98; C10 9.17 10.09 13.12; C11 10.05 9.51 12.23; H12 8.06 7.82 10.28; H13 6.34 8.78 11.81; H14 7.09 10.28 13.67; H15 9.54 10.73 13.91; H16 11.12 9.67 12.29; N17 11.01 9.70 8.51; C18 10.06 9.84 7.58; C19 9.93 10.98 6.80; C20 10.83 12.02 6.99; C21 11.82 11.88 7.95; C22 11.88 10.71 8.69; H23 9.39 9.00 7.47; H24 9.15 11.04 6.06; H25 10.76 12.92 6.40; H26 12.55 12.66 8.13; H27 12.63 10.55 9.45"}, {"state": "ZrF₄", "formula": "ZrF₄", "bonded_neighbours_Å": {"Zr1": "F5 1.90, F3 1.90, F2 1.90, F4 1.90"}, "bader_charges_e": {"Zr1": 2.75, "F5": -0.69}}]}, "run_times": ["r²SCAN+rVV10 relaxation in our DFT code, with the learned potential PET-MAD choosing the steps, 15 runs (160 to 187 atoms): 61 to 460 s each on 16 vCPUs (AMD EPYC, AMD EPYC 9755, Intel Xeon).", "r²SCAN+rVV10 single point in our DFT code, with a search for lower electronic states, 15 runs (160 to 187 atoms): 142 to 1,042 s each on 16 vCPUs (AMD EPYC, AMD EPYC 9755, Intel Xeon, Intel Xeon 6975P-C, Intel Xeon Platinum 8488C).", "search for low forms with the learned potential PET-MAD and D3(BJ), 7 runs (160 to 187 atoms): 2,609 to 5,194 s each on 16 vCPUs (AMD EPYC, Intel Xeon).", "search for low forms with the learned potential PET-MAD and D3(BJ) (165 atoms): 3,458 s on 32 vCPUs (AMD EPYC).", "rev-vdW-DF2 single point in our DFT code, with a search for lower electronic states, 5 runs (160 to 187 atoms): 91 to 298 s each on 16 vCPUs (AMD EPYC, AMD EPYC 9755, Intel Xeon).", "RPBE single point in our DFT code, with a search for lower electronic states, 5 runs (160 to 187 atoms): 65 to 146 s each on 16 vCPUs (AMD EPYC, AMD EPYC 9755).", "HSE06-D3(BJ) single point in our DFT code, with a search for lower electronic states, 2 runs (165 to 187 atoms): 23 to 41 s each on one H100.", "ωB97M-V single point in our DFT code, with a search for lower electronic states, 3 runs (165 to 187 atoms): 79 to 90 s each on one H100.", "HSE06-D3(BJ) single point in our DFT code, with a search for lower electronic states (176 atoms): 1,926 s on 16 vCPUs (Intel Xeon).", "a run of our DFT code that needed more memory (176 atoms): 1,387 s on 16 vCPUs (AMD EPYC).", "search for a molecule's low forms with the learned potential OrbMol-v2, 3 runs (5 to 27 atoms): 13 to 131 s each on 8 vCPUs (AMD EPYC, Intel Xeon).", "r²SCAN+rVV10 relaxation of a molecule in our DFT code, with the learned potential OrbMol-v2 choosing the steps, 3 runs (5 to 27 atoms): 17 to 208 s each on 16 vCPUs (AMD EPYC, Intel Xeon).", "r²SCAN+rVV10 single point of a molecule in our DFT code, with a search for lower electronic states, 2 runs (5 to 11 atoms): 44 to 74 s each on 8 vCPUs (AMD EPYC).", "rev-vdW-DF2 single point of a molecule in our DFT code, with a search for lower electronic states, 2 runs (5 to 11 atoms): 20 to 30 s each on 8 vCPUs (AMD EPYC).", "RPBE single point of a molecule in our DFT code, with a search for lower electronic states, 2 runs (5 to 11 atoms): 12 to 16 s each on 8 vCPUs (AMD EPYC).", "HSE06-D3(BJ) single point of a molecule in our DFT code, with a search for lower electronic states (11 atoms): 37 s on 8 vCPUs (AMD EPYC).", "ωB97M-V single point of a molecule in our DFT code, with a search for lower electronic states (11 atoms): 92 s on 8 vCPUs (AMD EPYC).", "HSE06-D3(BJ) single point in our DFT code, with a search for lower electronic states, 2 runs (160 atoms): 21 to 22 s each on one H200.", "ωB97M-V single point in our DFT code, with a search for lower electronic states, 2 runs (160 atoms): 59 to 61 s each on one H200.", "r²SCAN+rVV10 single point of a molecule in our DFT code, with a search for lower electronic states (27 atoms): 229 s on 16 vCPUs (AMD EPYC).", "rev-vdW-DF2 single point of a molecule in our DFT code, with a search for lower electronic states (27 atoms): 57 s on 16 vCPUs (Intel Xeon).", "RPBE single point of a molecule in our DFT code, with a search for lower electronic states (27 atoms): 49 s on 16 vCPUs (AMD EPYC 9755).", "HSE06-D3(BJ) single point of a molecule in our DFT code, with a search for lower electronic states (27 atoms): 132 s on 16 vCPUs (Intel Xeon).", "ωB97M-V single point of a molecule in our DFT code, with a search for lower electronic states (27 atoms): 479 s on 16 vCPUs (AMD EPYC).", "HSE06-D3(BJ) single point of a molecule in our DFT code, with a search for lower electronic states (5 atoms): 12 s on one H200.", "ωB97M-V single point of a molecule in our DFT code, with a search for lower electronic states (5 atoms): 14 s on one H200.", "r²SCAN+rVV10 single point of the bulk crystal in our DFT code, with a search for lower electronic states (30 atoms): 18 s on 16 vCPUs (AMD EPYC).", "rev-vdW-DF2 single point of the bulk crystal in our DFT code, with a search for lower electronic states (30 atoms): 11 s on 16 vCPUs (AMD EPYC).", "RPBE single point of the bulk crystal in our DFT code, with a search for lower electronic states (30 atoms): 10 s on 16 vCPUs (AMD EPYC).", "HSE06-D3(BJ) single point of the bulk crystal in our DFT code, with a search for lower electronic states (30 atoms): 23 s on one H200.", "ωB97M-V single point of the bulk crystal in our DFT code, with a search for lower electronic states (30 atoms): 36 s on one H200."]}